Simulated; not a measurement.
{"formula": "NbFe4Ru", "space_group": "F-43m", "property": "surface energy and work function", "of": {"face": "(1 0 0)", "terminations": ["2 Fe, with Nb at 0.85 Å beneath it as cut", "Ru, with 2 Fe at 0.85 Å beneath it as cut"]}, "method": {"name": "r²SCAN on a slab", "program": "dft", "known_error": "In our r²SCAN tests on four faces of Fe and Ni, work functions were 0.25 to 1.0 eV too low, and Fe's mean surface energy matched measurement; other magnets' are untested."}, "notes": ["The slab was started in the crystal's magnetic order, and no other was tried at the face.", "The surface stress is rough: in our test on one face of a metal, it went from 0.8 to 1.9 N/m with the mesh and the thickness.", "The moments are sizes, for each element's outermost atoms, however deep those lie. Each is within a sphere whose radius is about 0.4 of its atom's shortest bond, so a change in that bond at the face changes the value by that alone.", "The cut breaks 25.9 Fe–Ru (2.82 Å), 17.2 Fe–Fe (2.41 Å), 17.2 Nb–Fe (2.82 Å) and 8.6 Nb–Ru (2.95 Å) bonds per nm², for the two new faces together.", "The slab's two sides differ, so its energy and stress are their means, and any pair of numbers is in the order of the terminations.", "The slab is bare and stoichiometric. A learned potential (PET-OMat) chose its cut and starting positions, from which r²SCAN relaxed it, with its middle held. A reconstruction may have been missed, and no other thickness was tried.", "The remaining notes are on the crystal's structure and ground state.", "r²SCAN puts the magnetic metals Cr, Fe and Co too low in energy beside many of their compounds, so one that has been made can seem unstable, most of all where that element is among its competing phases.", "r²SCAN can give a metal moments that are too large, or that the real one lacks, and can choose the wrong order."], "caution": "The crystal's structure or ground state is in some doubt; see the notes after the results.", "values": {"mean_surface_energy_J_per_m2": 2.65, "work_function_eV": [4.27, 4.54], "mean_tensile_surface_stress_averaged_over_directions_N_per_m": 1.8, "outer_atoms_move_out_from_slab_middle_A": [{"Fe": 0.01}, {"Ru": -0.39}], "moment_within_spheres_of_topmost_atoms_μB": [{"Fe": 2.99, "Nb": 0.93, "Ru": 1.35}, {"Fe": 3.06, "Nb": 0.64, "Ru": 1.08}], "their_moment_within_spheres_in_the_crystal_μB": [{"Fe": 2.73, "Nb": 0.56, "Ru": 1.41}, {"Fe": 2.73, "Nb": 0.56, "Ru": 1.41}]}, "structure": {"cell": {"a": 6.812}, "sites": [["Nb", "4a", 0, 0, 0], ["Fe", "16e", 0.6248, 0.6248, 0.6248], ["Ru", "4c", 0.25, 0.25, 0.25]], "relaxed_in": "r²SCAN", "starting_structure": "a calculated one from the Alexandria database", "slab": {"atoms": 24, "thickness_A": 13.6, "surface_cell": {"a": 4.82, "b": 4.82, "gamma": 90.0}}}, "ground_state": {"method": "r²SCAN", "program": "dft", "energy_above_hull_meV_per_atom": 70, "magnetic_order": "ferrimagnetic"}, "notes_on_the_results": {"notes": ["Another cut of this face gives 2.74 J/m², as the mean of its two sides.", "Another cut of this face gives 2.69 J/m².", "The remaining notes are on the crystal's structure and ground state.", "The ground state leaves out spin–orbit coupling, which is strong on Ru, and can change or remove the moments, and with them the order and any gap."]}, "run_times": {"this_property": ["The learned potential PET-OMat, first guess at the structure, which DFT may not use (6 atoms): 10 s on 4 vCPUs (Intel Xeon).", "The learned potential PET-OMat, screening and relaxations of candidate slabs, 3 runs (at most 96 atoms): from 31 s (1 face) to 2.4 min (7 faces) on 16 vCPUs, summing to 3.6 min.", "r²SCAN relaxation in a fixed cell, 8 runs (spin-polarised, cell with vacuum): from 35 s (18 atoms, 64 k-points, 4 steps) to 6.9 min (60 atoms, 24 k-points, 5 steps) on 16 vCPUs (Intel Xeon), summing to 27 min.", "r²SCAN single point, 12 runs (spin-polarised): from 73 s (18 atoms, 144 k-points, cell with vacuum) to 13 min (60 atoms, 49 k-points, cell with vacuum) on 16 vCPUs, summing to 50 min.", "r²SCAN single point, 2 runs (6 atoms, spin-polarised): 3.8 min (2,448 k-points) and 4.4 min (2,880 k-points) on 4 vCPUs (Intel Xeon).", "Together these used 22 vCPU-hours.", "These runs were for 8 cuts of its faces together."]}}